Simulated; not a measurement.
{"series": "Selective deposition: each inhibitor on bare Ta(110)", "what_changes": "the inhibitor", "about": "These values are gathered from the members' own records, and the series may have further members that aren't given here. A pair of members is compared in the methods that have both. The methods disagree on it if two put it in opposite orders, each by more than any stated margin, and it's otherwise too close to tell if one is within that margin. Signs are counted likewise. A percentage is null where the mean size is within the margin. Agreement between methods doesn't show that they're right.", "quantities": [{"quantity": "the whole molecule's adsorption energy, in eV", "methods_and_checks": ["Plane-wave PAW DFT on slabs in the DFT code. Learned potentials proposed the structures, r²SCAN+rVV10 converged them, and any other method is a single point on those. Energies have no zero-point terms. The fastest of the searched reactions is taken for each member, by transition-state theory at 250 °C and 10 Pa, so its sort can change along the series. No rate can exceed the gas's collisions with a site. A star marks what is bound to the surface, and an amorphous face is one small patch, whose sites may not be typical. A product can fall back until its by-product leaves, or until a further step uses it up, which is assumed to take a second. An H atom that splits off an arriving molecule on a metal is assumed not to return. This method's transition states missed our check against measurements: r²SCAN+rVV10 put 18 of 19, mostly of small molecules on silicon and metals, lower against the gas than experiments do, and was off by 0.38 eV on average (76% of their mean size, or 3.7 decades in a rate at 250 °C), and rev-vdW-DF2 by 0.30 eV (59%). A second check judged r²SCAN+rVV10's mean errors by pass marks that we fixed beforehand. Its measurements are mostly of small molecules, and its desorptions mostly of weakly bound ones, near 200 K. The 55 free-energy barriers to desorption from metals were 22% off, mostly too high, which passes, but is no better than guessing one value for all (rev-vdW-DF2 was 30% off, mostly too low, and misses). Without Au and Ag r²SCAN+rVV10's error is 32%, which would miss. The 31 on bare oxides and graphite were 18% off, which passes (rev-vdW-DF2 was 29% off, and misses). The 20 prefactors of desorption were 1.5 decades off, mostly too high, which only just passes, but is no better than guessing one value for all. The 16 free-energy barriers to a first reaction on metals were 26% off, mostly too low, which misses (rev-vdW-DF2 was 26% off, mostly too low, and misses). The 14 free-energy barriers to a layer's decomposition on metals were 51% off, mostly too high, which misses, and is no better than guessing one value for all (rev-vdW-DF2 was 50% off, and misses). The worst was four times too high, in a perfect layer that left its fragments no free site, and 3 more layers gave no value. The 10 chances that a precursor reacts at a collision were 4.2 decades off, too high in 8, which misses, and is no better than guessing one value for all (rev-vdW-DF2 was 4.0 decades off, too high in 8, and misses). About half of those references are our estimates from the dose that saturates a face, whereas the calculation is for its best site. The 12 chances that H₂ or CH₄ reacts at a collision with a metal were 1.6 decades off, too high in 12, which passes (rev-vdW-DF2 was 1.0 decades off, too high in 10, and passes). The 43 full layers' densities were 27% off, which misses. On metals the outcome was right for 42 of 43 molecules that react on heating, and 18 of 27 that leave whole, which misses. Another 5 of its slowest cases hadn't ended. No rate was checked for a precursor of Mo, Ru or Hf, on a native oxide, or for any precursor on a layer. These are calculated steps on ideal slabs, and no forecast of whether or where a film grows, even where the methods agree. A rule that we built on such steps called 22 of 50 published cases of selective deposition rightly (44%), where always saying “no selectivity” gets 25."], "members": [{"member": "BuSH [butanethiol]", "r²SCAN+rVV10": -2.08, "rev-vdW-DF2": -1.77, "optB88-vdW": -1.77}, {"member": "SiMe₃(NMe₂) [(dimethylamino)trimethylsilane]", "r²SCAN+rVV10": -1.22, "rev-vdW-DF2": -0.94, "optB88-vdW": -1.03}, {"member": "aniline", "r²SCAN+rVV10": -3.91, "rev-vdW-DF2": -3.15, "optB88-vdW": -2.86}], "agreement": {"margin": 0.03, "all methods": {"on_each_member's_sign": {"agree": 3, "disagree": 0}, "on_each_pair's_order": {"agree": 3, "disagree": 0}}, "rev-vdW-DF2 against r²SCAN+rVV10": {"on_each_member's_sign": {"agree": 3, "disagree": 0}, "on_each_pair's_order": {"agree": 3, "disagree": 0}, "mean_difference": 0.45, "mean_absolute_difference_as_percent_of_the_mean_size": 18.7, "mean_absolute_difference_in_changes_between_members_as_percent_of_their_mean_size": 17.8}, "optB88-vdW against r²SCAN+rVV10": {"on_each_member's_sign": {"agree": 3, "disagree": 0}, "on_each_pair's_order": {"agree": 3, "disagree": 0}, "mean_difference": 0.517, "mean_absolute_difference_as_percent_of_the_mean_size": 21.5, "mean_absolute_difference_in_changes_between_members_as_percent_of_their_mean_size": 32.0}}}, {"quantity": "the energy of the fastest reaction's top, from the reactants, in eV", "methods_and_checks": ["Plane-wave PAW DFT on slabs in the DFT code. Learned potentials proposed the structures, r²SCAN+rVV10 converged them, and any other method is a single point on those. Energies have no zero-point terms. The fastest of the searched reactions is taken for each member, by transition-state theory at 250 °C and 10 Pa, so its sort can change along the series. No rate can exceed the gas's collisions with a site. A star marks what is bound to the surface, and an amorphous face is one small patch, whose sites may not be typical. A product can fall back until its by-product leaves, or until a further step uses it up, which is assumed to take a second. An H atom that splits off an arriving molecule on a metal is assumed not to return. This method's transition states missed our check against measurements: r²SCAN+rVV10 put 18 of 19, mostly of small molecules on silicon and metals, lower against the gas than experiments do, and was off by 0.38 eV on average (76% of their mean size, or 3.7 decades in a rate at 250 °C), and rev-vdW-DF2 by 0.30 eV (59%). A second check judged r²SCAN+rVV10's mean errors by pass marks that we fixed beforehand. Its measurements are mostly of small molecules, and its desorptions mostly of weakly bound ones, near 200 K. The 55 free-energy barriers to desorption from metals were 22% off, mostly too high, which passes, but is no better than guessing one value for all (rev-vdW-DF2 was 30% off, mostly too low, and misses). Without Au and Ag r²SCAN+rVV10's error is 32%, which would miss. The 31 on bare oxides and graphite were 18% off, which passes (rev-vdW-DF2 was 29% off, and misses). The 20 prefactors of desorption were 1.5 decades off, mostly too high, which only just passes, but is no better than guessing one value for all. The 16 free-energy barriers to a first reaction on metals were 26% off, mostly too low, which misses (rev-vdW-DF2 was 26% off, mostly too low, and misses). The 14 free-energy barriers to a layer's decomposition on metals were 51% off, mostly too high, which misses, and is no better than guessing one value for all (rev-vdW-DF2 was 50% off, and misses). The worst was four times too high, in a perfect layer that left its fragments no free site, and 3 more layers gave no value. The 10 chances that a precursor reacts at a collision were 4.2 decades off, too high in 8, which misses, and is no better than guessing one value for all (rev-vdW-DF2 was 4.0 decades off, too high in 8, and misses). About half of those references are our estimates from the dose that saturates a face, whereas the calculation is for its best site. The 12 chances that H₂ or CH₄ reacts at a collision with a metal were 1.6 decades off, too high in 12, which passes (rev-vdW-DF2 was 1.0 decades off, too high in 10, and passes). The 43 full layers' densities were 27% off, which misses. On metals the outcome was right for 42 of 43 molecules that react on heating, and 18 of 27 that leave whole, which misses. Another 5 of its slowest cases hadn't ended. No rate was checked for a precursor of Mo, Ru or Hf, on a native oxide, or for any precursor on a layer. These are calculated steps on ideal slabs, and no forecast of whether or where a film grows, even where the methods agree. A rule that we built on such steps called 22 of 50 published cases of selective deposition rightly (44%), where always saying “no selectivity” gets 25."], "members": [{"member": "BuSH [butanethiol]", "note": "BuSH → SBu* + H*, by S–H scission. A path with no barrier was found."}, {"member": "SiMe₃(NMe₂) [(dimethylamino)trimethylsilane]", "note": "SiMe₃(NMe₂) → C₅H₁₄NSi* + H*, by C–H scission.", "r²SCAN+rVV10": -0.89, "rev-vdW-DF2": -0.52, "optB88-vdW": -0.51}, {"member": "aniline", "note": "aniline → C₆H₆N* + H*, by C–H scission.", "r²SCAN+rVV10": -3.37, "rev-vdW-DF2": -2.66, "optB88-vdW": -2.34}], "agreement": {"margin": 0.03, "all methods": {"on_each_member's_sign": {"agree": 2, "disagree": 0}, "on_each_pair's_order": {"agree": 1, "disagree": 0}}, "rev-vdW-DF2 against r²SCAN+rVV10": {"on_each_member's_sign": {"agree": 2, "disagree": 0}, "on_each_pair's_order": {"agree": 1, "disagree": 0}, "mean_difference": 0.54, "mean_absolute_difference_as_percent_of_the_mean_size": 25.4, "mean_absolute_difference_in_changes_between_members_as_percent_of_their_mean_size": 13.7}, "optB88-vdW against r²SCAN+rVV10": {"on_each_member's_sign": {"agree": 2, "disagree": 0}, "on_each_pair's_order": {"agree": 1, "disagree": 0}, "mean_difference": 0.705, "mean_absolute_difference_as_percent_of_the_mean_size": 33.1, "mean_absolute_difference_in_changes_between_members_as_percent_of_their_mean_size": 26.2}}}, {"quantity": "the fastest reaction's effective free-energy barrier G at 250 °C and 10 Pa, in eV, such that its rate for a site is (kT/h) exp(−G/kT)", "methods_and_checks": ["Plane-wave PAW DFT on slabs in the DFT code. Learned potentials proposed the structures, r²SCAN+rVV10 converged them, and any other method is a single point on those. Energies have no zero-point terms. The fastest of the searched reactions is taken for each member, by transition-state theory at 250 °C and 10 Pa, so its sort can change along the series. No rate can exceed the gas's collisions with a site. A star marks what is bound to the surface, and an amorphous face is one small patch, whose sites may not be typical. A product can fall back until its by-product leaves, or until a further step uses it up, which is assumed to take a second. An H atom that splits off an arriving molecule on a metal is assumed not to return. This method's transition states missed our check against measurements: r²SCAN+rVV10 put 18 of 19, mostly of small molecules on silicon and metals, lower against the gas than experiments do, and was off by 0.38 eV on average (76% of their mean size, or 3.7 decades in a rate at 250 °C), and rev-vdW-DF2 by 0.30 eV (59%). A second check judged r²SCAN+rVV10's mean errors by pass marks that we fixed beforehand. Its measurements are mostly of small molecules, and its desorptions mostly of weakly bound ones, near 200 K. The 55 free-energy barriers to desorption from metals were 22% off, mostly too high, which passes, but is no better than guessing one value for all (rev-vdW-DF2 was 30% off, mostly too low, and misses). Without Au and Ag r²SCAN+rVV10's error is 32%, which would miss. The 31 on bare oxides and graphite were 18% off, which passes (rev-vdW-DF2 was 29% off, and misses). The 20 prefactors of desorption were 1.5 decades off, mostly too high, which only just passes, but is no better than guessing one value for all. The 16 free-energy barriers to a first reaction on metals were 26% off, mostly too low, which misses (rev-vdW-DF2 was 26% off, mostly too low, and misses). The 14 free-energy barriers to a layer's decomposition on metals were 51% off, mostly too high, which misses, and is no better than guessing one value for all (rev-vdW-DF2 was 50% off, and misses). The worst was four times too high, in a perfect layer that left its fragments no free site, and 3 more layers gave no value. The 10 chances that a precursor reacts at a collision were 4.2 decades off, too high in 8, which misses, and is no better than guessing one value for all (rev-vdW-DF2 was 4.0 decades off, too high in 8, and misses). About half of those references are our estimates from the dose that saturates a face, whereas the calculation is for its best site. The 12 chances that H₂ or CH₄ reacts at a collision with a metal were 1.6 decades off, too high in 12, which passes (rev-vdW-DF2 was 1.0 decades off, too high in 10, and passes). The 43 full layers' densities were 27% off, which misses. On metals the outcome was right for 42 of 43 molecules that react on heating, and 18 of 27 that leave whole, which misses. Another 5 of its slowest cases hadn't ended. No rate was checked for a precursor of Mo, Ru or Hf, on a native oxide, or for any precursor on a layer. These are calculated steps on ideal slabs, and no forecast of whether or where a film grows, even where the methods agree. A rule that we built on such steps called 22 of 50 published cases of selective deposition rightly (44%), where always saying “no selectivity” gets 25."], "members": [{"member": "BuSH [butanethiol]", "note": "BuSH → SBu* + H*, by S–H scission. A path with no barrier was found. In r²SCAN+rVV10 that rate is 10^4.4 s⁻¹. Even unreacted, the molecule stays bound for over a second.", "r²SCAN+rVV10": 0.9, "rev-vdW-DF2": 0.9, "optB88-vdW": 0.9}, {"member": "SiMe₃(NMe₂) [(dimethylamino)trimethylsilane]", "note": "SiMe₃(NMe₂) → C₅H₁₄NSi* + H*, by C–H scission. In r²SCAN+rVV10 that rate is 10^4.3 s⁻¹.", "r²SCAN+rVV10": 0.9, "rev-vdW-DF2": 1.05, "optB88-vdW": 1.06}, {"member": "aniline", "note": "aniline → C₆H₆N* + H*, by C–H scission. In r²SCAN+rVV10 that rate is 10^4.4 s⁻¹. Even unreacted, the molecule stays bound for over a second.", "r²SCAN+rVV10": 0.9, "rev-vdW-DF2": 0.9, "optB88-vdW": 0.9}], "agreement": {"margin": 0.05, "all methods": {"on_each_member's_sign": {"agree": 3, "disagree": 0}, "on_each_pair's_order": {"agree": 0, "disagree": 0, "too_close_to_tell": 3}}, "rev-vdW-DF2 against r²SCAN+rVV10": {"on_each_member's_sign": {"agree": 3, "disagree": 0}, "on_each_pair's_order": {"agree": 0, "disagree": 0, "too_close_to_tell": 3}, "mean_difference": 0.05, "mean_absolute_difference_as_percent_of_the_mean_size": 5.6, "mean_absolute_difference_in_changes_between_members_as_percent_of_their_mean_size": null}, "optB88-vdW against r²SCAN+rVV10": {"on_each_member's_sign": {"agree": 3, "disagree": 0}, "on_each_pair's_order": {"agree": 0, "disagree": 0, "too_close_to_tell": 3}, "mean_difference": 0.0533, "mean_absolute_difference_as_percent_of_the_mean_size": 5.9, "mean_absolute_difference_in_changes_between_members_as_percent_of_their_mean_size": null}}}, {"quantity": "the fastest reaction's barrier from the bound molecule, in eV", "methods_and_checks": ["Plane-wave PAW DFT on slabs in the DFT code. Learned potentials proposed the structures, r²SCAN+rVV10 converged them, and any other method is a single point on those. Energies have no zero-point terms. The fastest of the searched reactions is taken for each member, by transition-state theory at 250 °C and 10 Pa, so its sort can change along the series. No rate can exceed the gas's collisions with a site. A star marks what is bound to the surface, and an amorphous face is one small patch, whose sites may not be typical. A product can fall back until its by-product leaves, or until a further step uses it up, which is assumed to take a second. An H atom that splits off an arriving molecule on a metal is assumed not to return. This method's transition states missed our check against measurements: r²SCAN+rVV10 put 18 of 19, mostly of small molecules on silicon and metals, lower against the gas than experiments do, and was off by 0.38 eV on average (76% of their mean size, or 3.7 decades in a rate at 250 °C), and rev-vdW-DF2 by 0.30 eV (59%). A second check judged r²SCAN+rVV10's mean errors by pass marks that we fixed beforehand. Its measurements are mostly of small molecules, and its desorptions mostly of weakly bound ones, near 200 K. The 55 free-energy barriers to desorption from metals were 22% off, mostly too high, which passes, but is no better than guessing one value for all (rev-vdW-DF2 was 30% off, mostly too low, and misses). Without Au and Ag r²SCAN+rVV10's error is 32%, which would miss. The 31 on bare oxides and graphite were 18% off, which passes (rev-vdW-DF2 was 29% off, and misses). The 20 prefactors of desorption were 1.5 decades off, mostly too high, which only just passes, but is no better than guessing one value for all. The 16 free-energy barriers to a first reaction on metals were 26% off, mostly too low, which misses (rev-vdW-DF2 was 26% off, mostly too low, and misses). The 14 free-energy barriers to a layer's decomposition on metals were 51% off, mostly too high, which misses, and is no better than guessing one value for all (rev-vdW-DF2 was 50% off, and misses). The worst was four times too high, in a perfect layer that left its fragments no free site, and 3 more layers gave no value. The 10 chances that a precursor reacts at a collision were 4.2 decades off, too high in 8, which misses, and is no better than guessing one value for all (rev-vdW-DF2 was 4.0 decades off, too high in 8, and misses). About half of those references are our estimates from the dose that saturates a face, whereas the calculation is for its best site. The 12 chances that H₂ or CH₄ reacts at a collision with a metal were 1.6 decades off, too high in 12, which passes (rev-vdW-DF2 was 1.0 decades off, too high in 10, and passes). The 43 full layers' densities were 27% off, which misses. On metals the outcome was right for 42 of 43 molecules that react on heating, and 18 of 27 that leave whole, which misses. Another 5 of its slowest cases hadn't ended. No rate was checked for a precursor of Mo, Ru or Hf, on a native oxide, or for any precursor on a layer. These are calculated steps on ideal slabs, and no forecast of whether or where a film grows, even where the methods agree. A rule that we built on such steps called 22 of 50 published cases of selective deposition rightly (44%), where always saying “no selectivity” gets 25."], "members": [{"member": "SiMe₃(NMe₂) [(dimethylamino)trimethylsilane]", "note": "SiMe₃(NMe₂) → C₅H₁₄NSi* + H*, by C–H scission.", "r²SCAN+rVV10": 0.33, "rev-vdW-DF2": 0.43, "optB88-vdW": 0.53}, {"member": "aniline", "note": "aniline → C₆H₆N* + H*, by C–H scission.", "r²SCAN+rVV10": 0.54, "rev-vdW-DF2": 0.49, "optB88-vdW": 0.51}], "agreement": {"margin": 0.03, "all methods": {"on_each_member's_sign": {"agree": 2, "disagree": 0}, "on_each_pair's_order": {"agree": 0, "disagree": 0, "too_close_to_tell": 1}}, "rev-vdW-DF2 against r²SCAN+rVV10": {"on_each_member's_sign": {"agree": 2, "disagree": 0}, "on_each_pair's_order": {"agree": 1, "disagree": 0}, "mean_difference": 0.025, "mean_absolute_difference_as_percent_of_the_mean_size": 17.2, "mean_absolute_difference_in_changes_between_members_as_percent_of_their_mean_size": 71.4}, "optB88-vdW against r²SCAN+rVV10": {"on_each_member's_sign": {"agree": 2, "disagree": 0}, "on_each_pair's_order": {"agree": 0, "disagree": 0, "too_close_to_tell": 1}, "mean_difference": 0.085, "mean_absolute_difference_as_percent_of_the_mean_size": 26.4, "mean_absolute_difference_in_changes_between_members_as_percent_of_their_mean_size": 109.5}}}]}